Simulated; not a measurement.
{"formula": "RbLiSnSe2", "space_group": "C2/m", "property": "Mössbauer parameters", "of": {"nucleus": "119Sn"}, "method": {"name": "r²SCAN+rVV10", "program": "dft", "known_error": "In our tests its isomer shifts missed 27 measured ones by 0.12 mm/s on average, and its splittings were typically a quarter off, and too large for tin(II)."}, "notes": ["The parameters are for atoms at rest. Velocities are for the γ ray of 23.87 keV. The splitting has the sign of eQVzz, for the excited level's tabulated quadrupole moment Q of −132 mb (Stone, IAEA, INDC(NDS)-0833, 2021).", "The isomer shift is against CaSnO₃ or SnO₂, from the density at the nucleus by a straight line that is fitted to the measured shifts of 27 sites. How well it ranks similar crystals hasn't been tested.", "Spin–orbit coupling is left out, which can move the gradients at and beside Sn. In our tests it moved some heavy elements' by next to nothing, and Bi's in Bi₂Se₃ by over half.", "The remaining notes are on the crystal's structure and ground state.", "The gap in r²SCAN+rVV10 is typically 20 to 30% too narrow, by our tests."], "caution": "The crystal's structure or ground state is in some doubt; see the notes after the results.", "values": {"sites": {"Sn": {"isomer_shift_mm_per_s": 2.87, "quadrupole_splitting_mm_per_s": 1.05, "Vzz_1e21_V_per_m2": -12.4, "asymmetry": 0.34, "Vzz_axis": "at 60° to its shortest bond (to Se)"}}}, "structure": {"cell": {"a": 14.661, "b": 4.097, "c": 10.336, "beta": 111.5}, "sites": [["Rb", "4i", 0.107, 0, 0.211], ["Li", "4i", 0.203, 0, 0.9001], ["Sn", "4i", 0.4336, 0, 0.3395], ["Se", "4i", 0.1807, 0, 0.6355], ["Se", "4i", 0.383, 0, 1.0603]], "relaxed_in": "r²SCAN+rVV10", "starting_structure": "a calculated one from the Alexandria database"}, "ground_state": {"method": "r²SCAN+rVV10", "program": "dft", "energy_above_hull_meV_per_atom": 26, "magnetic_order": "none"}, "notes_on_the_results": {"notes": ["By Löwdin's projections, Sn's valence shell holds 1.68 s and 2.08 p electrons, of which the p orbital along the axis of Vzz holds 0.83 electrons, and the two across it 0.63 each on average. These counts move charge from anions to cations, so they compare only between sites with like neighbours, and to about 0.03 electron. In our tests such counts followed large changes of a gradient, but not always those of about 10%. In a few test crystals an s electron was worth about +3.6 mm/s of shift, and a p electron −0.4.", "The remaining notes are on the crystal's structure and ground state.", "The crystal's relaxation moved far from the starting structure.", "The crystal's strongest bonds, judged by their lengths, formed layers before its relaxation, and now form a three-dimensional network."]}, "run_times": {"this_property": ["r²SCAN+rVV10 single point with electric field gradients (10 atoms, 144 k-points): 8 s on 16 vCPUs (Intel Xeon).", "r²SCAN+rVV10 single point (10 atoms, 144 k-points): 19 s on 16 vCPUs (Intel Xeon).", "Together these used 7.2 vCPU-minutes."]}}